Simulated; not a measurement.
{"formula": "C10H4N2S6", "space_group": "P-1", "property": "orbital make-up of the electronic states", "method": {"name": "r²SCAN+rVV10, with Löwdin's projections of the states", "program": "our DFT code", "known_error": "In our tests on 61 crystals, our DFT code and VASP agreed within 0.05 eV on a centre and 1 point on a share nine times in ten, but another choice of orbitals often changes a share by 10 to 60% of itself, and typically moves a centre by 0.1 eV, or by 0.3 for an early metal's d and 0.7 for a metal's p."}, "notes": ["Our DFT code projects the states on free atoms' orbitals, made orthogonal by Löwdin's method, and our own script averages over energy, so counts and shares are approximate.", "A shell's centre is the mean energy of the middle 80% of its filled states, over all its element's atoms, and its marks are the means around their 10% and 90% points. Its count includes its share of the bonds, so a formally empty shell has one too.", "What a shell has below the lowest energy that is counted, as in the 2s bands of N, O and F, is left out, so its count can be short.", "Energies are from the valence-band top, and states are counted down to −12 eV. A shell may have gaps between its marks, so its centre is a mean and needn't be a level. Weight in a distant band can pull a mark far out, and the centre too.", "The shares of the highest filled and the lowest empty state are means over any states that are degenerate with them. Those within 0.3 eV can differ, since a flatter band nearby can outweigh that state.", "The rest of the states lies in shells that aren't named, such as most elements' outer s, or in no orbital, as between the atoms."], "caution": "The crystal's structure or ground state is in some doubt; see the notes after the results.", "structure": {"cell": {"a": 6.77, "b": 7.315, "c": 13.372, "alpha": 76.23, "beta": 88.29, "gamma": 71.07}, "sites": [["C", "2i", 0.0071, 0.4521, 0.3093], ["C", "2i", 0.0255, 0.5507, 0.207], ["C", "2i", 0.0442, 0.2646, 0.9842], ["C", "2i", 0.1277, 0.1667, 0.0804], ["C", "2i", 0.1791, 0.9672, 0.272], ["C", "2i", 0.2133, 0.5662, 0.1732], ["C", "2i", 0.3192, 0.848, 0.472], ["C", "2i", 0.3698, 0.9782, 0.2451], ["C", "2i", 0.3976, 0.4909, 0.2361], ["C", "2i", 0.467, 0.2564, 0.5626], ["H", "2i", 0.293, 0.7674, 0.5482], ["H", "2i", 0.3005, 1.0004, 0.4748], ["H", "2i", 0.3433, 0.2774, 0.5059], ["H", "2i", 0.4558, 0.4015, 0.5745], ["N", "2i", 0.0045, 0.3663, 0.3939], ["N", "2i", 0.4468, 0.5691, 0.7145], ["S", "2i", 0.0269, 0.9102, 0.822], ["S", "2i", 0.1072, 0.8536, 0.3908], ["S", "2i", 0.1862, 0.3495, 0.8817], ["S", "2i", 0.2246, 0.6809, 0.0445], ["S", "2i", 0.3905, 0.1081, 0.1184], ["S", "2i", 0.3966, 0.1122, 0.6798]], "relaxed_in": "r²SCAN+rVV10", "starting_structure": "a measured one from the Crystallography Open Database"}, "values": {"filled_shells": {"C 2p": {"electrons_per_atom": 2.4, "centre_eV": -6.44, "lower_mark_eV": -9.9, "upper_mark_eV": -3.2}, "H 1s": {"electrons_per_atom": 0.6, "centre_eV": -6.45, "lower_mark_eV": -9.0, "upper_mark_eV": -3.8}, "N 2p": {"electrons_per_atom": 3.4, "centre_eV": -5.35, "lower_mark_eV": -6.6, "upper_mark_eV": -4.0}, "S 3p": {"electrons_per_atom": 3.7, "centre_eV": -4.89, "lower_mark_eV": -8.5, "upper_mark_eV": -1.5}}, "shares_within_0.3_eV_of_the_valence_band_top_percent": {"S 3p": 61, "C 2p": 34, "N 2p": 2, "the rest": 3}, "shares_within_0.3_eV_of_the_conduction_band_bottom_percent": {"C 2p": 53, "N 2p": 27, "S 3p": 14, "the rest": 5}, "shares_of_the_highest_filled_state_percent": {"S 3p": 59, "C 2p": 35, "N 2p": 4, "the rest": 2}, "shares_of_the_lowest_empty_state_percent": {"C 2p": 55, "N 2p": 28, "S 3p": 12, "the rest": 5}}, "ground_state": {"method": "r²SCAN+rVV10", "program": "our DFT code", "energy_above_hull_meV_per_atom": 381, "magnetic_order": "none"}, "notes_on_the_results": {"notes": ["The remaining notes are on the crystal's structure and ground state.", "Its volume ends 6% smaller than in the measured structure from which it began. The calculation leaves out thermal and zero-point expansion.", "In r²SCAN+rVV10, a gap as narrow as this crystal's is often half the real one, or less."]}, "run_times": {"this_property": ["Our DFT code, r²SCAN+rVV10 single point with density of states (44 atoms, 75 k-points, 405-point k-mesh for the density of states): 2.4 min on 16 vCPUs (AMD EPYC)."]}}